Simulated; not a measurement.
{"formula": "BaEuVO4", "space_group": "C2", "property": "relaxed structure and formation energy", "method": {"name": "r²SCAN+U (U = 1 eV on V)", "program": "dft", "known_error": "On oxides and halides with a U in our tests, it missed measured formation enthalpies by 0.03 eV per atom and volumes by 1% on average. Its competing phases and elements may have used any of our builds. Put on one zero, their energies agreed within 0.13 meV per atom in nine of ten, but about one magnetic run in fifty ended in another state."}, "notes": ["A learned potential took the relaxation's first steps, and DFT finished it. No distortion of lower symmetry was looked for, except any that an order of spins or orbitals brings, so the crystal may be unstable against one.", "The hull is built from a list of measured and predicted phases of these elements, in the same method. Most of those were relaxed by a learned potential and then loosely by DFT, which in a few left the potential's cell as it was.", "The energies of the metals with a U, and of O₂, F₂ and Cl₂, each have a shift that is fitted to measured formation enthalpies.", "The states at the Fermi level are averaged over about 0.1 eV.", "A label such as Ba1 counts that element's sites, in the structure's order.", "The crystal's structure is within 0.1 Å of space group Aea2.", "The formation energy is relative to bcc Ba, distorted bcc Eu (antiferromagnetic in r²SCAN), V's fitted energy and O₂'s fitted energy.", "r²SCAN can make the volume of a compound of divalent Eu 5% too small.", "r²SCAN+U can choose the wrong magnetic order, or give one to a crystal that really has none.", "With a U, an order of the d orbitals can distort a crystal far more than it really does."], "caution": "Some of these results are doubtful; see the notes after them.", "structure": {"cell": {"a": 5.498, "b": 12.862, "c": 5.499, "beta": 90.22}, "sites": [["Ba", "2a", 0, 0, 0], ["Ba", "2b", 0, 0.4998, 0.5], ["Eu", "2a", 0, 0.2888, 0], ["Eu", "2b", 0, 0.7885, 0.5], ["V", "2a", 0, 0.6504, 0], ["V", "2b", 0, 0.1494, 0.5], ["O", "2a", 0, 0.4848, 0], ["O", "2a", 0, 0.8033, 0], ["O", "2b", 0, 0.3027, 0.5], ["O", "2b", 0, 0.9855, 0.5], ["O", "4c", 0.2439, 0.6555, 0.2398], ["O", "4c", 0.2481, 0.1563, 0.2564]], "relaxed_in": "r²SCAN+U (U = 1 eV on V)", "before_relaxation": {"source": "a calculated one from the Open Quantum Materials Database", "space_group": "I4mm", "cell": {"a": 3.944, "c": 12.502}, "sites": [["Ba", "2a", 0, 0, 0], ["Eu", "2a", 0, 0, 0.2796], ["V", "2a", 0, 0, 0.6487], ["O", "2a", 0, 0, 0.4922], ["O", "2a", 0, 0, 0.7981], ["O", "4b", 0, 0.5, 0.1545]]}}, "values": {"formation_energy_eV_per_atom": -2.99, "energy_above_hull_meV_per_atom": 38, "band_gap_eV": 0.0, "states_at_fermi_level_per_eV_per_atom": 0.58, "unenhanced_sommerfeld_coefficient_mJ_per_K2_per_mol_of_atoms": 1.36, "density_g_per_cm3": 6.9, "volume_Å3_per_atom": 13.89, "magnetic_order": "ferromagnetic", "kind_of_order_is_decided_in_this_method": false, "net_moment_μB_per_formula_unit": 8.0, "dimensions_of_bonding": 3, "is_polar": true, "nearest_neighbours_Å": {"V–O": 1.88, "Eu–O": 2.52, "Ba–O": 2.53}, "neighbours": {"Ba1 and Ba2": "9 O at 2.53 to 2.81 Å", "Eu1 and Eu2": "9 O at 2.52 to 2.76 Å", "V1 and V2": "6 O at 1.88 to 2.13 Å [VO₆ octahedron, uneven bonds]", "O1 and O4": "1 V at 2.11 to 2.13 Å, 1 Eu at 2.52 to 2.53 Å and 4 Ba at 2.76 Å", "O2 and O3": "1 V at 1.97 Å, 1 Ba at 2.53 Å and 4 Eu at 2.76 Å", "O5 and O6": "2 V at 1.88 to 2.01 Å (175 to 176° apart), 2 Eu at 2.57 to 2.60 Å and 2 Ba at 2.78 to 2.81 Å"}, "shortest_distances_of_other_pairs_Å": {"Eu–V": 3.27, "Ba–V": 3.35, "Ba–Eu": 3.71, "Ba–Ba": 3.88, "Eu–Eu": 3.88, "V–V": 3.88}, "lowest_mixture_of_other_formulas": [{"formula": "Ba2VO4", "space_group": "P2_1/c", "share_of_atoms": 0.5, "formation_energy_eV_per_atom": -2.958, "structure_is_from": "the Materials Project"}, {"formula": "Eu2VO4", "space_group": "I4/mmm", "share_of_atoms": 0.5, "formation_energy_eV_per_atom": -3.099, "structure_is_from": "the Materials Project"}], "energy_above_that_mixture_meV_per_atom": 38}, "notes_on_the_results": {"notes": ["The crystal's relaxation began in space group I4mm with 7 atoms in the primitive cell, and didn't keep that symmetry.", "Through its 9 O, each Ba shares faces with 4 Ba, 1 Eu and 4 V, edges with 4 Eu, and corners with 4 Ba, 4 Eu and 1 V. Through its 9 O, each Eu shares faces with 1 Ba, 4 Eu and 4 V, edges with 4 Ba, and corners with 4 Ba, 4 Eu and 1 V. Through its 6 O, each V shares faces with 4 Ba and 4 Eu, and corners with 1 Ba, 1 Eu and 4 V (V–O–V 175 to 176°).", "Another structure of this formula, one from OQMD in space group Cm, lies 10 meV per atom above the crystal.", "The magnetic order is undecided, since the states that were compared may fill their orbitals differently.", "Occupations of the d shells' natural orbitals, out of 1 for each spin, with U = 1 eV on V: V2, majority 0.94, 0.67, 0.32, 0.25, 0.23 and minority 0.27, 0.24, 0.14, 0.11, 0.10; V1, majority 0.96, 0.42, 0.34, 0.28 × 2 and minority 0.29, 0.26, 0.16, 0.15, 0.11.", "The electrons with a U may settle in several states, and this is the lowest that a search found in this cell. The orbitals with a U have less symmetry than the starting structure, and the atoms were free to follow.", "Any gap is under 0.05 eV, as the valence and conduction bands touch or nearly do. r²SCAN puts europium's filled 4f states too high, which often closes a gap, and then makes its magnetic order unreliable. In that functional the crystal's electrons nearly fill whole bands, so the real one may well be a semiconductor."]}, "run_times": {"relaxation_and_ground_state": ["The learned potential PET-OMat, first guess at the structure, which DFT may not use (7 atoms): 10 s on 4 vCPUs (AMD EPYC).", "r²SCAN+U single point, 10 runs (spin-polarised): from 13 s to 91 s (both of those: 7 atoms, 100 k-points) on 4 vCPUs (Intel Xeon), summing to 9.2 min.", "r²SCAN+U single point, 13 runs (spin-polarised): from 13 s (14 atoms, 144 k-points, light settings) to 2.2 min (28 atoms, 108 k-points, light settings) on 16 vCPUs, summing to 12 min.", "r²SCAN+U search for the lowest filling of the orbitals, 2 runs (spin-polarised, light settings): 3.6 min (28 atoms, 8 k-points) and 3.9 min (7 atoms, 32 k-points) on 4 vCPUs (Intel Xeon).", "r²SCAN+U relaxation, 12 runs (spin-polarised): from 24 s (7 atoms, 392 k-points, 4 steps) to 13 min (28 atoms, 100 k-points, 16 steps) on 16 vCPUs (Intel Xeon), summing to 60 min.", "r²SCAN+U single point with band energies, 2 runs (14 atoms, 480 k-points, spin-polarised): 80 s (bands at 39 k-points) and 2.0 min (bands at 346 k-points) on 16 vCPUs (Intel Xeon).", "Together these used 21 vCPU-hours."]}}